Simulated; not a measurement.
{"formula": "La5AgZn2", "space_group": "Ibam", "property": "magnetic ground state among collinear orders", "method": {"name": "r²SCAN", "program": "dft", "known_error": "On metals with no moment on V to Ni or in an f shell in our tests, it told rightly whether a magnet has a net moment or is an antiferromagnet in 4 of 7, gave moments to 7 of 18 that have no magnetic order, and made weak magnets' moments several times too large. Its competing phases and elements may have used any of our builds. Put on one zero, their energies agreed within 0.13 meV per atom in nine of ten, but about one magnetic run in fifty ended in another state."}, "notes": ["The moments are spins alone, and a site's is that within a sphere whose radius is about 0.4 of its atom's shortest bond.", "A label such as La2 counts that element's sites, in the structure's order."], "caution": "Some of these results are doubtful; see the notes after them.", "structure": {"cell": {"a": 7.327, "b": 8.042, "c": 16.373}, "sites": [["La", "4c", 0, 0, 0], ["La", "16k", 0.1729, 0.3311, 0.1491], ["Ag", "4a", 0, 0, 0.25], ["Zn", "8j", 0.1056, 0.6237, 0]], "relaxed_in": "r²SCAN", "starting_structure": "a calculated one from the Alexandria database"}, "values": {"magnetic_order": "antiferromagnetic", "kind_of_order_is_decided_in_this_method": false, "net_moment_μB_per_formula_unit": 0.0, "site_moments_μB": {"La2": [0.06, -0.06]}, "list_of_orders": [{"order": "the ground state's order (spins opposed in all of the La2–La2 pairs at 3.67 Å, none at 3.72 Å, none at 4.78 Å and all at 6.03 Å)", "energy_meV_per_magnetic_atom": -9.0}, {"order": "spins opposed in none of the La2–La2 pairs at 3.67 Å, none at 3.72 Å, all at 4.78 Å and all at 6.03 Å (0.2 μB on La)", "energy_meV_per_magnetic_atom": -4.8}, {"order": "parallel spins", "energy_meV_per_magnetic_atom": -3.0}, {"order": "spins opposed in all of the La2–La2 pairs at 4.78 Å", "energy_meV_per_magnetic_atom": -1.8}, {"order": "parallel spins (0.2 μB on La)", "energy_meV_per_magnetic_atom": 0}]}, "ground_state": {"method": "r²SCAN", "program": "dft", "energy_above_hull_meV_per_atom": 43}, "notes_on_the_results": {"notes": ["A second start reached a lower form with another magnetic state, so the kind of order isn't decided.", "By their coarse meshes of k-points, the list's energies can be several meV off.", "The crystal's relaxation began in space group I4/mcm with 16 atoms in the primitive cell, and didn't keep that symmetry.", "Started from a learned potential's guess instead, DFT relaxes the crystal into another form, with space group I4/mcm and 28.84 Å³ per atom, which is 36 meV per atom lower, and which the energy above the hull doesn't count. That form has no moments.", "Spins are opposed in half of the La2–La2 pairs at 3.72 Å and in all at 3.89 Å. The spins form (100) layers 1.1 to 2.5 Å apart, two up and two down. DFT often gives a metal weak moments that the real one lacks, so this one's may not be real.", "This is the lowest state found from 30 collinear starts. The list's distances and energies, per magnetic atom, are from rougher runs with fewer k-points, on the structure relaxed from parallel spins. With the two compared states relaxed and with the full k-points, this state lies 12.8 meV per magnetic atom below the state that is the list's zero. The list leaves out further states, from +1.1 up. The atoms that count as magnetic here are 4/5 of the La."]}}